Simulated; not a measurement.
{"material": "amorphous SiO₂/largely crystalline HfO₂ with an oxide layer of 75% Eu and 25% U", "family": "dipole layers between amorphous silica and largely crystalline hafnia", "design": {"dopant": "Eu", "codopant": "U", "share": 25}, "added_cations_1e14_per_cm2": {"Eu": 5.44, "U": 1.81}, "method": "Learned potentials made this structure. NEP89 quenched the two films, and PET-MAD relaxed them, and then, with every mass set to 25 u, melted the middle of the stack at 5000 K, held it at 3200 K for 4.5 ps, cooled it to 1400 K in 9 ps and then to 100 K, and relaxed it. r²SCAN in VASP at 420 eV (PAW, Γ point, dipole correction) then relaxed it for up to 12 steps, towards 0.12 eV/Å. Atoms tagged 0 stayed where the potentials put them, and those tagged 2 moved as one body. A threshold shift is the vacuum step of a blank, which is the same stack with a layer of HfO₂, less this stack's. The learned potential is poor for open 4f shells, so it melted Y in place of Eu, and only the DFT relaxation tells the two apart. There Eu is trivalent, with its 4f electrons held in the core, so their levels are left out of the gap. Our DFT code has no PAW file of Eu, Gd or Yb with 4f in the core, so VASP calculated these cells. The undoped ones are our DFT code's.", "check_against_measurements": "This method missed its check: for six elements, differences between mean shifts were 0.32 V off, where 0.25 was allowed and predicting no change gives 0.44. That supports a large change's direction, and not its size. The other quantities are unchecked. No measured shift was compared for Eu. No measured shift was compared for U.", "limits": "There is no silicon channel, gate metal or fixed charge, and the layer was put at the interface by hand. The potentials have no explicit long-range electrostatics. PET-MAD's energies favour large dipoles more than r²SCAN's do, so it probably exaggerates differences between layers. The slab's free faces can set its gap. The melt's height is fixed by an assumed volume for each oxide, which the added thickness mostly repeats.", "note": "This is one small glass. Its step scatters from glass to glass by 0.6 to 1.2 V, depending on the layer, so only the mean of many is a prediction. A state's shares are of its weight inside VASP's PAW spheres, and another division would give other shares.", "zero_of_the_shifts": "The blank only adds HfO₂ to HfO₂, which should shift nothing, yet its vacuum step lies 0.26 ± 0.05 V from that of the stack with no layer, for an unknown cause. So the zero of these shifts is unsure by about that much, and those from the blank were mostly more negative than the measured ones.", "threshold_shift_of_all_cells_V": {"mean": -0.337, "standard_error": 0.071, "cells": 123, "mean_from_the_stack_with_no_layer": -0.099}, "r2SCAN": {"vacuum_step_hafnia_less_silica_eV": -1.102, "slab_gap_eV": 1.88, "highest_filled_state_shares": {"O": 0.89, "Si": 0.0, "Hf": 0.02, "Eu": 0.02, "U": 0.07}, "lowest_empty_state_shares": {"O": 0.02, "Si": 0.0, "Hf": 0.0, "Eu": 0.01, "U": 0.97}, "threshold_shift_V": 0.305, "largest_force_left_eV_per_angstrom": 0.235, "dopants": {"Eu": {"effective_coordination_number": 5.32, "oxygen_bond_angstrom": 2.318, "share_of_its_oxygens_on_Si": 0.32, "share_of_its_oxygens_on_Hf": 0.52}, "U": {"effective_coordination_number": 5.11, "oxygen_bond_angstrom": 2.061, "share_of_its_oxygens_on_Si": 0.0, "share_of_its_oxygens_on_Hf": 0.55}}, "Si_O_Si_bridges": 45, "oxygens_on_one_Si": 6, "O_O_bonds": 0}, "structure_from_the_learned_potentials": {"cell_angstrom": [10.5, 10.5, 30.0], "elements": "O Si O O Si O O O Si O O O Si Si O O Si O O Si Si Si O O O O O O O Si Si O O Si O Si Si O Si O O O O O O O Si O O Si O Si O Si O Si O O O Si O O O Si O O Si Si O O O O O O Hf O O Hf O Hf O Hf O O Hf O O O O O O Hf O O Hf Hf O O Hf O Hf O O O O O O Hf Hf Hf O Hf O Hf Hf O Hf O O O O Hf O O O Hf Hf O O Hf O O O Hf O O Hf O O O Hf O O O O O O Eu Eu O O O O U O Eu U O O O O Eu Eu Eu O O O", "tags": "11101001111001111000000001101101110011010000100011111010011010010000101122212222121121212211212111112211211111222112112211221221122212111222122111111111111111111111111", "positions_angstrom": [[0.641, 8.364, 12.624], [0.63, 8.669, 11.038], [5.973, 6.185, 9.352], [5.727, 4.44, 7.554], [4.092, 8.004, 11.968], [9.86, 3.636, 6.154], [4.069, 10.345, 7.893], [7.692, 7.955, 10.834], [1.135, 1.936, 13.547], [7.016, 3.967, 10.012], [2.937, 6.923, 12.377], [3.89, 1.062, 5.55], [5.192, 7.603, 6.338], [6.066, 1.118, 11.169], [0.994, 4.727, 10.327], [3.192, 5.798, 9.391], [1.581, 6.014, 9.512], [2.062, 2.992, 5.903], [9.553, 6.292, 6.312], [6.739, 4.906, 8.712], [4.602, 10.347, 6.348], [10.162, 10.208, 6.78], [0.714, 2.523, 8.09], [4.682, 3.587, 5.466], [3.867, 2.398, 7.809], [6.3, 10.011, 11.29], [2.129, 1.02, 12.533], [0.279, 1.008, 5.983], [8.95, 2.338, 9.377], [8.538, 8.661, 9.629], [3.622, 2.554, 6.189], [1.065, 7.307, 10.322], [5.035, 1.589, 12.272], [6.844, 8.676, 12.028], [6.201, 0.14, 6.515], [4.479, 6.776, 9.182], [1.454, 7.03, 13.131], [1.093, 3.341, 12.721], [4.22, 1.172, 8.835], [3.143, 1.26, 10.02], [7.399, 4.626, 5.578], [4.439, 8.884, 5.64], [8.222, 4.952, 8.025], [5.248, 6.187, 5.544], [5.634, 1.355, 9.6], [1.017, 6.368, 8.02], [5.783, 4.693, 5.961], [9.318, 7.638, 8.648], [1.756, 7.171, 14.679], [0.329, 4.434, 11.806], [3.961, 9.248, 13.018], [1.967, 0.746, 10.945], [0.587, 1.466, 10.514], [8.778, 4.847, 6.478], [5.655, 7.561, 12.455], [7.301, 9.563, 7.018], [8.658, 9.953, 6.239], [0.492, 5.787, 12.69], [5.422, 1.455, 18.066], [10.303, 7.266, 7.404], [7.521, 1.856, 11.478], [10.142, 0.188, 8.334], [4.367, 7.405, 7.709], [8.221, 3.07, 10.63], [7.586, 9.566, 8.62], [0.325, 8.695, 6.75], [10.347, 1.604, 9.102], [0.586, 2.57, 6.475], [9.291, 3.931, 11.512], [6.732, 8.081, 6.615], [9.735, 9.327, 10.539], [4.267, 7.944, 10.341], [8.733, 9.436, 22.52], [5.233, 6.713, 22.719], [1.734, 8.188, 24.104], [6.97, 5.422, 20.966], [3.475, 1.792, 24.528], [10.48, 0.351, 22.998], [5.226, 4.184, 22.522], [10.48, 5.6, 23.005], [9.027, 1.617, 19.144], [5.236, 8.187, 24.109], [5.15, 6.676, 19.366], [3.44, 5.469, 20.914], [6.981, 0.349, 23.006], [9.051, 4.502, 19.456], [6.979, 1.789, 24.534], [7.82, 6.462, 18.224], [10.483, 9.483, 24.472], [1.731, 6.713, 22.717], [5.276, 9.637, 19.084], [8.656, 3.032, 20.636], [1.73, 1.464, 22.712], [6.669, 8.208, 16.555], [8.727, 2.936, 24.109], [1.74, 10.136, 20.004], [3.589, 0.31, 20.898], [6.582, 2.875, 20.371], [5.9, 6.311, 17.426], [1.939, 7.08, 18.311], [1.728, 2.935, 24.106], [6.986, 9.483, 24.482], [7.056, 2.461, 14.442], [7.206, 8.088, 20.647], [3.483, 7.043, 24.528], [9.589, 9.966, 15.958], [1.468, 4.497, 19.275], [5.269, 4.56, 20.176], [8.559, 9.604, 20.336], [1.851, 6.478, 20.137], [10.48, 1.788, 24.53], [3.481, 5.6, 23.003], [8.732, 6.714, 22.718], [5.263, 1.297, 20.056], [1.876, 3.081, 20.529], [8.73, 1.466, 22.716], [2.123, 6.417, 16.482], [2.907, 8.307, 20.382], [3.485, 9.486, 24.48], [10.484, 7.041, 24.533], [5.558, 4.388, 18.149], [8.553, 6.429, 20.134], [5.238, 9.434, 22.523], [5.231, 1.462, 22.72], [3.996, 2.937, 20.281], [8.734, 8.187, 24.106], [6.98, 5.599, 23.007], [0.037, 2.654, 21.078], [0.6, 9.998, 18.276], [3.48, 0.35, 23.002], [6.971, 4.232, 24.483], [1.737, 9.434, 22.519], [10.46, 10.376, 20.898], [5.227, 2.937, 24.108], [4.605, 2.631, 15.702], [6.386, 5.224, 15.804], [5.054, 8.322, 20.485], [8.722, 4.186, 22.525], [6.985, 7.039, 24.534], [1.728, 4.184, 22.523], [6.167, 10.177, 17.28], [10.473, 4.231, 24.479], [3.476, 4.234, 24.48], [2.014, 4.477, 16.6], [4.982, 10.126, 15.603], [8.3, 3.457, 16.842], [6.977, 0.34, 20.897], [8.258, 0.64, 14.22], [9.094, 7.946, 17.239], [2.007, 1.528, 19.207], [7.394, 9.142, 13.48], [0.006, 6.102, 20.943], [0.374, 2.281, 16.992], [6.475, 3.157, 16.233], [8.07, 9.82, 18.309], [2.616, 2.499, 16.935], [9.586, 0.751, 17.458], [2.152, 1.867, 14.824], [9.581, 8.049, 19.464], [10.18, 1.35, 13.767], [7.498, 0.921, 16.374], [5.298, 8.145, 14.79], [10.26, 4.394, 17.576], [4.044, 0.9, 13.967], [10.46, 6.356, 16.702], [1.846, 9.669, 10.701], [4.186, 6.933, 16.332]]}, "structure_after_r2SCAN": {"cell_angstrom": [10.5, 10.5, 30.0], "elements": "O Si O O Si O O O Si O O O Si Si O O Si O O Si Si Si O O O O O O O Si Si O O Si O Si Si O Si O O O O O O O Si O O Si O Si O Si O Si O O O Si O O O Si O O Si Si O O O O O O Hf O O Hf O Hf O Hf O O Hf O O O O O O Hf O O Hf Hf O O Hf O Hf O O O O O O Hf Hf Hf O Hf O Hf Hf O Hf O O O O Hf O O O Hf Hf O O Hf O O O Hf O O Hf O O O Hf O O O O O O Eu Eu O O O O U O Eu U O O O O Eu Eu Eu O O O", "tags": "11101001111001111000000001101101110011010000100011111010011010010000101122212222121121212211212111112211211111222112112211221221122212111222122111111111111111111111111", "positions_angstrom": [[0.666, 8.328, 12.618], [0.597, 8.64, 11.028], [5.961, 6.168, 9.36], [5.727, 4.44, 7.554], [4.067, 8.047, 11.847], [9.86, 3.636, 6.154], [4.069, 10.345, 7.893], [7.59, 7.925, 10.756], [1.051, 1.822, 13.508], [7.014, 3.964, 10.006], [2.962, 6.902, 12.237], [3.89, 1.062, 5.55], [5.192, 7.603, 6.338], [6.038, 1.129, 11.16], [1.004, 4.7, 10.347], [3.185, 5.816, 9.409], [1.567, 5.99, 9.516], [2.062, 2.992, 5.903], [9.553, 6.292, 6.312], [6.739, 4.906, 8.712], [4.602, 10.347, 6.348], [10.162, 10.208, 6.78], [0.714, 2.523, 8.09], [4.682, 3.587, 5.466], [3.867, 2.398, 7.809], [6.366, 10.059, 11.511], [2.078, 0.96, 12.498], [0.279, 1.008, 5.983], [8.944, 2.327, 9.396], [8.506, 8.636, 9.621], [3.622, 2.554, 6.189], [1.001, 7.261, 10.33], [4.855, 1.666, 12.051], [6.848, 8.587, 12.049], [6.201, 0.14, 6.515], [4.479, 6.776, 9.182], [1.53, 7.01, 13.068], [1.048, 3.279, 12.752], [4.22, 1.172, 8.835], [3.111, 1.232, 9.976], [7.399, 4.626, 5.578], [4.439, 8.884, 5.64], [8.222, 4.952, 8.025], [5.248, 6.187, 5.544], [5.666, 1.26, 9.56], [1.017, 6.368, 8.02], [5.783, 4.693, 5.961], [9.318, 7.638, 8.648], [2.061, 7.18, 14.58], [0.341, 4.396, 11.827], [3.844, 9.275, 12.867], [1.955, 0.71, 10.915], [0.578, 1.45, 10.51], [8.778, 4.847, 6.478], [5.577, 7.56, 12.424], [7.301, 9.563, 7.018], [8.658, 9.953, 6.239], [0.566, 5.74, 12.738], [5.32, 1.089, 17.949], [10.303, 7.266, 7.404], [7.481, 1.888, 11.502], [10.142, 0.188, 8.334], [4.367, 7.405, 7.709], [8.214, 3.073, 10.64], [7.586, 9.566, 8.62], [0.325, 8.695, 6.75], [10.347, 1.604, 9.102], [0.586, 2.57, 6.475], [9.282, 3.948, 11.52], [6.732, 8.081, 6.615], [9.678, 9.287, 10.578], [4.289, 8.019, 10.246], [8.511, 9.041, 22.314], [5.011, 6.318, 22.513], [1.512, 7.792, 23.899], [6.773, 5.025, 20.778], [3.253, 1.397, 24.323], [10.258, -0.044, 22.793], [5.004, 3.789, 22.317], [10.258, 5.205, 22.8], [8.698, 1.122, 19.109], [5.014, 7.792, 23.904], [4.983, 6.28, 19.2], [3.24, 5.074, 20.726], [6.759, -0.046, 22.8], [8.81, 4.109, 19.262], [6.757, 1.394, 24.328], [7.739, 6.074, 17.97], [10.261, 9.088, 24.266], [1.509, 6.318, 22.511], [5.02, 9.253, 18.919], [8.422, 2.663, 20.463], [1.508, 1.068, 22.507], [6.303, 7.807, 16.403], [8.505, 2.541, 23.904], [1.492, 9.684, 19.852], [3.351, -0.107, 20.713], [6.35, 2.464, 20.282], [5.74, 5.933, 17.28], [1.44, 6.628, 18.145], [1.506, 2.54, 23.9], [6.764, 9.088, 24.276], [6.343, 1.818, 14.394], [6.982, 7.698, 20.418], [3.261, 6.648, 24.323], [9.465, 9.786, 15.767], [1.326, 4.019, 19.078], [5.059, 4.157, 20.05], [8.348, 9.233, 20.144], [1.617, 6.023, 19.965], [10.258, 1.393, 24.324], [3.259, 5.205, 22.798], [8.51, 6.318, 22.512], [5.052, 0.897, 19.919], [1.636, 2.632, 20.396], [8.508, 1.071, 22.511], [1.86, 6.098, 16.32], [2.665, 7.863, 20.136], [3.263, 9.09, 24.274], [10.262, 6.646, 24.327], [5.466, 3.996, 18.067], [8.329, 6.049, 19.928], [5.016, 9.039, 22.318], [5.009, 1.067, 22.514], [3.774, 2.531, 20.03], [8.512, 7.792, 23.901], [6.758, 5.204, 22.801], [-0.206, 2.283, 20.916], [0.243, 9.591, 18.122], [3.258, -0.046, 22.797], [6.749, 3.836, 24.278], [1.515, 9.039, 22.313], [10.242, 9.983, 20.738], [5.005, 2.542, 23.902], [4.298, 2.464, 15.816], [6.18, 4.741, 15.72], [4.851, 7.923, 20.307], [8.5, 3.791, 22.32], [6.763, 6.644, 24.328], [1.506, 3.789, 22.317], [5.937, 9.748, 17.148], [10.251, 3.836, 24.274], [3.254, 3.839, 24.275], [1.693, 4.197, 16.392], [4.619, 9.818, 15.617], [8.123, 2.909, 16.63], [6.731, -0.094, 20.723], [8.126, 0.416, 14.036], [9.032, 7.665, 17.021], [1.703, 1.073, 19.114], [7.589, 8.856, 13.431], [-0.215, 5.662, 20.741], [0.105, 1.979, 16.931], [6.195, 2.73, 16.254], [7.836, 9.412, 18.125], [2.356, 2.242, 17.014], [9.306, 0.456, 17.335], [2.007, 1.694, 14.815], [9.371, 7.666, 19.346], [10.066, 1.281, 13.642], [7.282, 0.497, 16.249], [4.616, 7.82, 14.761], [9.945, 4.138, 17.303], [4.094, 0.938, 13.932], [10.277, 6.081, 16.168], [1.794, 9.638, 10.632], [3.924, 6.432, 16.405]]}, "run_times": ["melt and quench of 2 cells with the learned potential PET-MAD, 64 runs (167 atoms): 3,577 to 6,317 s each on 4 vCPUs (AMD EPYC, Intel Xeon).", "r²SCAN relaxation in VASP, 128 runs (167 atoms): 1,064 to 16,756 s each on 16 vCPUs (AMD EPYC, Intel Xeon).", "HSE06 single point in VASP, 4 runs (167 atoms): 1,799 to 2,546 s each on 16 vCPUs (AMD EPYC)."]}